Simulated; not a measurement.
{"formula": "Ca2Mo3O8", "space_group": "P6_3mc", "property": "phonon spectrum", "method": {"name": "harmonic phonons by finite displacements in r²SCAN+U", "program": "The DFT code for the forces and phonopy 4.13 for the interpolation, with our own scripts for the force constants and sums", "known_error": "In our tests of r²SCAN on magnetic insulators, mostly with a U, the highest optical frequency at Γ, without any longitudinal shift, was typically 1% from the measured one and at worst 35% (17 crystals), and the entropy, which lacks the spins' part, up to 22% too low (4)."}, "notes": ["The force constants are from frozen waves at 6 distinct wavevectors, on a superlattice that is at least 12 Å across.", "Its magnetic state has less symmetry than its space group, as has any distortion that comes with it, which can split modes, and where it makes two kinds of one named point, the softer is listed.", "The LO–TO splitting is from Born charges and ε∞ found by perturbation theory with PBEsol+U, on the crystal as relaxed in PBEsol+U, with a U of 4.38 eV on Mo, so the longitudinal modes and the highest frequency are less sure than the rest.", "The optical frequencies at Γ are without the shift of the longitudinal modes.", "The sums over the modes are given whether or not the crystal survives to each temperature, and leave out anharmonicity, thermal expansion and the spins' part.", "An instability between the calculated wavevectors could be missed, as could a weak one to a uniform strain.", "The Debye temperature is that of a Debye spectrum with the same mean frequency, and can lie far from the usual one, which rests on the sound waves.", "The dispersion's lines are in the reciprocal axes of the conventional cell, and run from Γ up to the wave that doubles the primitive cell. A point with * is interpolated, which is least sure for the lowest branches, and can make a real mode imaginary. At ζ = 0 the longitudinal modes have their shift for that direction. The moments make some equivalent directions unlike. Each line is only one of those, and its indices don't say which.", "The remaining notes are on the crystal's structure and ground state.", "The gap in r²SCAN+U may be too narrow, but a U on Mo or W can also open a gap in a crystal that is really a metal.", "r²SCAN+U can choose the wrong magnetic order, or give one to a crystal that really has none."], "caution": "The crystal's structure or ground state is in some doubt; see the notes after the results.", "structure": {"cell": {"a": 6.361, "c": 10.209}, "sites": [["Ca", "2b", "1/3", "2/3", 0], ["Ca", "2b", "1/3", "2/3", 0.3851], ["Mo", "6c", 0.1645, 0.8355, 0.6684], ["O", "2a", 0, 0, 0.0657], ["O", "2b", "1/3", "2/3", 0.7774], ["O", "6c", 0.1623, 0.8377, 0.2522], ["O", "6c", 0.4732, 0.5268, 0.5577]], "relaxed_in": "r²SCAN+U (U = 2.7 eV on Mo)", "starting_structure": "a calculated one from the Alexandria database"}, "values": {"has_imaginary_modes": false, "highest_frequency_cm-1": 665, "optical_frequencies_at_gamma_cm-1": [65, 66, 102, 111, 112, 139, 140, 149, 150, 156, 164, 164, 165, 168, 186, 188, 189, 195, 200, 208, 211, 246, 249, 264, 273, 274, 276, 285, 299, 302, 304, 352, 356, 359, 363, 367, 371, 372, 373, 382, 385, 387, 391, 446, 447, 449, 450, 455, 456, 457, 458, 458, 461, 464, 465, 490, 490, 493, 497, 499, 514, 522, 550, 569, 569, 572, 572, 590, 618, 619, 620, 621, 625, 634, 661], "highest_longitudinal_frequency_at_gamma_cm-1": 665, "frequencies_at_zone_boundary_cm-1": {"A": [40, 40, 41, 41, 76, 76, 112, 112, 146, 146, 147, 147, 164, 164, 165, 165, 174, 174, 192, 192, 195, 195, 224, 224, 226, 226, 282, 282, 290, 290, 292, 292, 301, 301, 354, 354, 364, 364, 369, 369, 372, 372, 384, 384, 387, 387, 448, 448, 450, 450, 456, 456, 458, 458, 463, 463, 464, 464, 491, 491, 495, 495, 513, 513, 554, 554, 571, 571, 571, 571, 618, 618, 620, 620, 624, 624, 662, 662], "M": [69, 70, 80, 85, 89, 104, 111, 117, 134, 142, 147, 150, 152, 154, 170, 176, 191, 200, 200, 206, 213, 220, 230, 235, 236, 243, 245, 261, 275, 279, 281, 286, 287, 296, 305, 325, 339, 350, 376, 376, 380, 380, 395, 399, 422, 425, 434, 439, 439, 445, 450, 454, 458, 462, 470, 471, 472, 487, 495, 503, 504, 511, 524, 542, 549, 558, 568, 569, 571, 576, 620, 621, 624, 626, 638, 641, 656, 660], "L": [69, 69, 77, 77, 106, 106, 113, 113, 139, 139, 148, 148, 152, 152, 171, 171, 196, 196, 200, 200, 225, 225, 230, 230, 236, 236, 251, 251, 277, 277, 281, 281, 293, 293, 318, 318, 344, 344, 376, 376, 380, 380, 397, 397, 425, 425, 436, 436, 439, 439, 454, 454, 458, 458, 470, 470, 482, 482, 498, 498, 505, 505, 532, 532, 554, 554, 570, 570, 572, 572, 620, 620, 629, 629, 639, 639, 653, 653]}, "dispersion_cm-1": {"(ζ, 0, 0)": {"ζ = 0": [0, 0, 0, 65, 66, 102, 111, 112, 139, 140, 150, 152, 156, 163, 163, 166, 169, 186, 188, 189, 196, 208, 209, 211, 246, 251, 264, 273, 274, 280, 285, 299, 302, 304, 352, 356, 360, 367, 370, 371, 372, 374, 385, 387, 391, 432, 446, 447, 450, 455, 456, 457, 457, 458, 461, 464, 465, 490, 490, 493, 497, 499, 514, 522, 546, 550, 569, 569, 572, 590, 618, 618, 620, 621, 625, 634, 661, 664], "ζ = 1/4*": [37, 48, 78, 82, 103, 107, 115, 121, 129, 131, 137, 142, 152, 154, 167, 171, 175, 186, 188, 200, 207, 209, 215, 233, 244, 250, 256, 268, 273, 279, 289, 293, 297, 302, 327, 332, 350, 364, 371, 374, 375, 380, 388, 391, 414, 427, 436, 441, 444, 445, 454, 457, 459, 465, 468, 469, 477, 479, 495, 497, 500, 508, 518, 527, 540, 551, 569, 572, 582, 586, 615, 619, 621, 625, 633, 638, 654, 664], "ζ = 1/2": [69, 70, 80, 85, 89, 104, 111, 117, 134, 142, 147, 150, 152, 154, 170, 176, 191, 200, 200, 206, 213, 220, 230, 235, 236, 243, 245, 261, 275, 279, 281, 286, 287, 296, 305, 325, 339, 350, 376, 376, 380, 380, 395, 399, 422, 425, 434, 439, 439, 445, 450, 454, 458, 462, 470, 471, 472, 487, 495, 503, 504, 511, 524, 542, 549, 558, 568, 569, 571, 576, 620, 621, 624, 626, 638, 641, 656, 660]}, "(ζ, ζ, 0)": {"ζ = 0": [0, 0, 0, 65, 66, 102, 111, 112, 139, 140, 149, 152, 156, 163, 163, 166, 169, 186, 188, 189, 198, 207, 208, 211, 248, 250, 264, 274, 275, 278, 285, 299, 302, 304, 353, 356, 362, 367, 370, 371, 372, 373, 383, 387, 391, 432, 446, 448, 450, 455, 455, 457, 458, 458, 461, 464, 465, 490, 490, 493, 497, 499, 514, 522, 544, 550, 569, 569, 572, 590, 618, 619, 620, 620, 625, 634, 661, 665], "ζ = 1/3*": [72, 75, 76, 107, 113, 117, 119, 122, 138, 141, 144, 149, 155, 159, 160, 161, 165, 195, 196, 205, 221, 224, 226, 237, 239, 257, 260, 262, 267, 272, 274, 279, 290, 301, 306, 308, 344, 344, 381, 390, 395, 396, 403, 406, 411, 412, 422, 422, 438, 439, 444, 445, 465, 468, 471, 472, 480, 488, 490, 497, 507, 508, 534, 548, 551, 553, 560, 562, 580, 581, 622, 622, 625, 625, 640, 645, 651, 652], "ζ = 1/2": [69, 70, 80, 85, 89, 104, 111, 117, 134, 142, 147, 150, 152, 154, 170, 176, 191, 200, 200, 206, 213, 220, 230, 235, 236, 243, 245, 261, 275, 279, 281, 286, 287, 296, 305, 325, 339, 350, 376, 376, 380, 380, 395, 399, 422, 425, 434, 439, 439, 445, 450, 454, 458, 462, 470, 471, 472, 487, 495, 503, 504, 511, 524, 542, 549, 558, 568, 569, 571, 576, 620, 621, 624, 626, 638, 641, 656, 660]}, "(0, 0, ζ)": {"ζ = 0": [0, 0, 0, 65, 66, 102, 111, 112, 139, 140, 149, 150, 163, 163, 165, 168, 170, 186, 188, 189, 195, 200, 208, 211, 246, 249, 273, 274, 276, 285, 298, 302, 302, 304, 352, 358, 359, 363, 367, 371, 372, 373, 382, 385, 387, 391, 447, 448, 449, 450, 455, 456, 457, 458, 461, 464, 465, 465, 490, 492, 493, 497, 506, 522, 550, 555, 569, 569, 572, 572, 618, 619, 620, 620, 621, 625, 659, 661], "ζ = 1/4*": [20, 21, 42, 57, 58, 96, 111, 112, 142, 142, 148, 150, 163, 164, 165, 167, 171, 181, 190, 191, 194, 198, 212, 215, 238, 240, 275, 280, 282, 291, 292, 298, 299, 306, 353, 357, 361, 365, 367, 371, 372, 373, 383, 386, 386, 389, 447, 448, 449, 450, 455, 456, 457, 458, 462, 464, 464, 465, 490, 492, 493, 496, 508, 519, 552, 555, 570, 570, 572, 572, 618, 619, 620, 621, 621, 625, 661, 662], "ζ = 1/2": [40, 40, 41, 41, 76, 76, 112, 112, 146, 146, 147, 147, 164, 164, 165, 165, 174, 174, 192, 192, 195, 195, 224, 224, 226, 226, 282, 282, 290, 290, 292, 292, 301, 301, 354, 354, 364, 364, 369, 369, 372, 372, 384, 384, 387, 387, 448, 448, 450, 450, 456, 456, 458, 458, 463, 463, 464, 464, 491, 491, 495, 495, 513, 513, 554, 554, 571, 571, 571, 571, 618, 618, 620, 620, 624, 624, 662, 662]}}, "density_of_states": {"bin_width_cm-1": 40, "percent_of_modes": [0, 4, 5, 9, 7, 6, 7, 7, 4, 8, 5, 11, 7, 5, 5, 7, 3]}, "mean_frequency_cm-1": 356, "mean_frequency_by_element_cm-1": {"Ca": 229, "Mo": 228, "O": 436}, "debye_temperature_of_the_mean_frequency_K": 683, "widest_gap_cm-1": 25, "branch_groups": [{"branches": 70, "range_cm-1": [0, 590], "kinetic_energy_percent": {"O": 58, "Mo": 25, "Ca": 17}}, {"branches": 8, "range_cm-1": [615, 665], "kinetic_energy_percent": {"O": 93}}], "zero_point_energy_meV_per_atom": 66.2, "vibrational_free_energy_meV_per_atom": {"50 K": 66, "100 K": 65, "200 K": 56, "298 K": 41, "600 K": -44, "1000 K": -211}, "vibrational_entropy_J_per_K_mol_atoms": {"50 K": 1.2, "100 K": 4.3, "200 K": 11.9, "298 K": 18.7, "600 K": 33.8, "1000 K": 45.9}, "isochoric_heat_capacity_J_per_K_mol_atoms": {"50 K": 2.5, "100 K": 7.2, "200 K": 14.9, "298 K": 19.1, "600 K": 23.2, "1000 K": 24.3}, "isochoric_specific_heat_at_298_K_J_per_g_K": 0.501, "mean_on_site_force_constant_N_per_m": {"Ca": 147, "Mo": 405, "O": 200}, "rms_displacement_along_one_axis_at_298_K_Å": {"Ca": 0.089, "Mo": 0.074, "O": 0.091}, "rms_displacement_along_one_axis_at_0_K_Å": {"Ca": 0.048, "Mo": 0.034, "O": 0.056}, "rms_displacement_by_axis_at_298_K_Å": {"Ca": {"c": 0.095, "perpendicular to c": 0.085}, "Mo": {"c": 0.087, "perpendicular to c": 0.066}, "O": {"c": 0.102, "perpendicular to c": 0.084}}}, "ground_state": {"method": "r²SCAN+U", "program": "dft", "energy_above_hull_meV_per_atom": 84, "magnetic_order": "antiferromagnetic"}, "notes_on_the_results": {"notes": ["The zone's boundary is listed only where a wave doubles the cell. The softest mode there has 62% of its kinetic energy on Mo, 25% on O and 13% on Ca, and moves the atoms mostly perpendicular to c.", "The forces are those of its calculated antiferromagnetic order at 0 K.", "The remaining notes are on the crystal's structure and ground state.", "Another structure of this formula, one from the Materials Project in space group P-1, lies 36 meV per atom below the crystal.", "In its magnetic order, a distortion strains the crystal by up to 0.5% and shifts atoms by up to 0.03 Å, which is averaged out in the structure that is given.", "A U works against bonds between atoms of Mo or W, and favours moments in their place. In this crystal, atoms of Mo or W have moments, and their polyhedra share edges or faces. Not all such neighbours really bond. But if these do, their moments, their couplings and the gap may be false, and a form with shorter bonds may be more stable. An oxide may also seem much more stable than it is: of 36 with such moments, the U lowered the energy above the hull in 28, and by over 100 meV per atom in 11."]}, "run_times": {"this_property": ["r²SCAN+U single point, 194 runs (spin-polarised): from 1.9 min (52 atoms, 64 k-points) to 8.8 min (104 atoms, 32 k-points) on 16 vCPUs (AMD EPYC), summing to 16 h.", "PBEsol+U single point, 2 runs (52 atoms, 16 k-points, spin-polarised): 34 to 73 s each on 4 vCPUs (AMD EPYC).", "PBEsol+U single point (52 atoms, 60 k-points, spin-polarised): 35 s on 16 vCPUs (AMD EPYC).", "PBEsol+U search for the lowest filling of the orbitals (52 atoms, 4 k-points, spin-polarised, light settings): 1.7 min on 16 vCPUs (AMD EPYC).", "PBEsol+U relaxation (52 atoms, 16 k-points, spin-polarised, 7 steps): 43 s on 16 vCPUs (AMD EPYC).", "PBEsol+U single point with band energies, 3 runs (52 atoms, 60 k-points, spin-polarised): from 47 s (bands at 10 k-points) to 2.3 min (bands at 51 k-points) on 16 vCPUs (AMD EPYC), summing to 4.8 min.", "PBEsol+U DFPT permittivity and Born charges with their ground state (52 atoms, 24 k-points, further k-points of its own for the field's response, spin-polarised): 3.4 min on 16 vCPUs (AMD EPYC).", "phonopy, phonon spectrum and thermal properties from given force constants (26 atoms): 6 s on 4 vCPUs (AMD EPYC).", "phonopy, phonon density of states from given force constants (26 atoms): 3 s on 4 vCPUs (AMD EPYC).", "phonopy, phonon dispersion from given force constants (26 atoms): 2 s on 4 vCPUs (AMD EPYC).", "Together these used 262 vCPU-hours."]}}